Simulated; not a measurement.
{"material": "amorphous Nb₂Zr₂O₉ on 4H-SiC", "family": "amorphous insulators on GaN and silicon carbide", "design": {"channel": "4H-SiC", "host": "Zr", "guest": "Nb", "share": 0.5, "nitrogen": 0}, "what": "band alignment of amorphous Nb₂Zr₂O₉ on 4H-SiC(0001)", "method": "The line-up is the mean of 10 stacks in r²SCAN, and the insulator's edges are the median of 6 vibrating cells in dielectric-dependent PBE0. All were quenched with the learned potential PET-MAD. The channel's edges are HSE06's, with spin–orbit coupling. The code is our DFT code, but for the channel's lattice and spin–orbit shift and the permittivity, which are VASP's. The interfaces are abrupt, with no interlayer. A stack has a gap if r²SCAN gives it over 0.3 eV at its one k-point. The others are averaged in, and the barriers are unsound if they are the majority. VASP is version 6.6.1, in our patched build r9 for the channel, and our patched build r10 for the permittivity. Stacks and cells of the glass are tested by their structures, with limits of our own, and those that fail are left out of the means. A stack fails if no chain of bonds leads through its insulator, if it holds a molecule of N₂, or if it partly crystallised. A cell of the glass fails for either of the last two reasons, and also counts as partly crystallised if neighbouring cations' bond-order vectors q₆ overlap by over 0.5 on average. One with a bond between two anions is also run in r²SCAN on 2×2×2 k-points, and fails unless it has a gap of at least 0.5 eV there. Any that fail several tests are counted under only one. The method's own check against measurements was made without these tests. In 1 of the 6 cells of the glass that count, the relaxation stopped with a force of over 0.1 eV/Å left. The largest is 0.12 eV/Å. In 6 of the 6 cells of the glass that count, the conduction edge passes over a different number of empty levels in the snapshot than at rest, so its shift with the vibrations is partly a change of level. PET-MAD gives forces in two ways, as the gradient of its energy and by a quicker direct prediction, which needn't agree with it. The glass alone was quenched with the gradient. The stacks, and the glasses in the method's own check against measurements, were quenched with the direct forces. On average, the middles of the stacks' films are 83% as dense as the glass. The optical permittivity is from r²SCAN in VASP.", "check_against_measurements": {"summary": "Barriers for holes were compared with 18 photoemission values from three groups, mostly of simple oxides on GaN. A change of insulator within one group's values was 0.63 eV off, against 1.03 eV for predicting no change, but among the metal oxides alone it was hardly better than predicting no change. Barriers for electrons failed the same check (1.6 eV off, no better than no change), and oxynitrides, the interface's own dipole and the other properties are unchecked.", "properties": {"barrier for holes": {"bar": "missed, with an error in a change of 0.63 eV, where 0.5 was allowed and predicting no change gives 1.03", "least_change_taken_as_resolved": "0.65 eV"}}, "failed": {"barrier for electrons": "an error in a change of 1.63 eV, against a bar of 0.50 and 1.60 for predicting no change"}}, "known_limit": "Against 12 measured cases on GaN and SiC, ten of this method's conduction edges were within about 0.8 eV, as often high as low. MgO's was about 3 eV too low, and that of an oxide of Al and Ti 1.5 eV too high. So a change in the barrier for electrons between insulators was no better than predicting none.", "caveats": ["By our own rule, a cell is partly crystallised if its cations' strongest Bragg peak is over half a perfect crystal's. Glassy ones have 0.15 to 0.4 of it, and some lie between.", "The hybrid's gaps of these glasses can miss those of real films by about 2 eV either way. Silica's is 9.9 eV against a measured 8.9 (Afanas'ev and Stesmans, 2000), and MgO's barriers on GaN are 2.3 eV for holes and 0.1 for electrons, against a measured 1.2 and 2.8 (Supardan and colleagues, 2019)."], "percent_of_stacks_with_a_gap": 100.0, "channel_gap_ev": 3.137, "values": {"electron_barrier_ev": -0.123, "hole_barrier_ev": 2.163, "insulator_gap_ev": 5.177, "density_g_cm3": 4.504, "optical_permittivity": 4.308}, "standard_errors_of_sampling": {"electron_barrier_ev": 0.081, "hole_barrier_ev": 0.101, "insulator_gap_ev": 0.083, "density_g_cm3": 0.04, "optical_permittivity": 0.041}, "tests_of_the_structures": {"stacks": {"calculated": 10, "passed": 10}, "cells_of_the_glass": {"calculated": 6, "passed": 6}}, "definitions": "The barrier for holes is the channel's valence edge less the insulator's, and that for electrons is the insulator's conduction edge less the channel's. By our own rule, the glass's valence edge passes over one filled level for every 20 anions, which in oxides usually puts it 0.2 to 0.7 eV under the highest, and with nitrogen can put it further. Its conduction edge passes over up to as many empty levels that are spread over fewer than ten atoms.", "run_times": ["r²SCAN and HSE06 on the channel's crystal in our DFT code (8 atoms): 8 s on 16 vCPUs (Intel Xeon).", "melt and quench of the insulator on the channel with PET-MAD, 10 runs (271 atoms): 832 to 1,560 s each on 16 vCPUs (AMD EPYC, Intel Xeon).", "r²SCAN relaxation of the stack in our DFT code, 10 runs (367 atoms): 268 to 632 s each on 16 vCPUs (AMD EPYC, Intel Xeon).", "melt, quench and vibrations of the glass with PET-MAD, on its energy's gradient, 6 runs (104 atoms): 2,337 to 2,603 s each on 4 vCPUs (Intel Xeon).", "r²SCAN relaxation of the glass in our DFT code, 6 runs (104 atoms): 203 to 690 s each on 16 vCPUs (AMD EPYC, Intel Xeon).", "levels of the glass in our DFT code, once with HSE06 and twice with dielectric-dependent PBE0, 6 runs (104 atoms): 228 to 450 s each on 16 vCPUs (AMD EPYC, Intel Xeon)."]}